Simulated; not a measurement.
{"formula": "TiO2", "space_group": "I4_1/amd", "property": "the electronic and static permittivities, Born charges and optical vibrations at Γ", "method": {"name": "the dielectric response, starting from the crystal as relaxed in PBE+D3", "program": "our DFT code", "run_in": "PBE+D3", "as_run": ["Our DFT code calculated the response to a field and the vibrations at Γ by perturbation theory in PBE+D3, for the relaxed crystal."], "by_quantity": ["birefringence: PBE+D3, of the electrons alone, at long wavelengths; in size", "refractive index: PBE+D3, of the electrons alone, at long wavelengths"], "in_general": "Perturbation theory gives the electronic permittivity and, except in most magnets, the Born charges. Where it can't take the ground state's functional, another stands in. Harmonic vibrations give the ions' part. Against measurements, r²SCAN's electronic permittivity was typically 5% off (HSE06's 2%), at worst 31% high or 66% low, and the top frequency 3%. Across 120 crystals, r²SCAN's static permittivity was typically 4% off below 20, and 21% above. Our DFT code gives the electrons' response and force constants. A repeat uses VASP. Our own scripts take slopes where runs give only forces or Berry phases, impose symmetry and sum rules, find the modes, and apply Gonze and Lee's formulas."}, "notes": ["Our DFT code calculated the response to a field and the vibrations at Γ by perturbation theory in PBE+D3, for the relaxed crystal."], "values": {"electronic_permittivity": 6.64, "static_permittivity": 56.0, "refractive_index": 2.577, "birefringence": 0.114, "lowest_optical_vibration_at_Γ_in_cm⁻¹": 124, "highest_vibration_at_Γ_without_the_longitudinal_shift_in_cm⁻¹": 612, "highest_vibration_at_Γ_with_the_longitudinal_shift_in_cm⁻¹": 837}, "structure": {"origin_choice": 2, "cell": {"a": 3.788, "c": 9.569}, "sites": [["Ti", "4a", 0, 0.75, 0.125], ["O", "8e", 0, 0.25, 0.0831]], "relaxed_in": "PBE+D3", "starting_structure": "a measured one from the Crystallography Open Database"}, "notes_on_the_results": {"notes": ["Electronic permittivity ε∞, with the ions held: 6.84 in the plane of a and b and 6.25 along c, with a mean of 6.64. Well below the gap and above the vibrations, the mean gives a refractive index of 2.577, and the birefringence is 0.114, with the lower index for a field along c.", "Born charges in e, as means over directions: Ti +6.30, O −3.15 (principal values −5.46, −2.87 and −1.12).", "Static permittivity, with the ions free and the cell held: 68.5 in the plane of a and b and 31.0 along c, with a mean of 56.0. Of the 49.4 that the ions add to the mean, 34.9 comes from the vibration at 217 cm⁻¹ (kinetic energy 62% O and 38% Ti), 8.26 from that at 315 cm⁻¹ (60% O and 40% Ti) and 6.23 from that at 415 cm⁻¹ (98% O). The polar vibrations' mean frequency, weighted by what each adds and taken over inverse squares, is 240 cm⁻¹.", "Optical vibrations at Γ, without the longitudinal shift, in cm⁻¹: 124 (×2), 171 (×2), 217* (×2), 315*, 370, 415* (×2), 488, 504, 531, 612 (×2). Those marked * are infrared-active. The lowest one's kinetic energy is 98% Ti, and the highest one's 100% O. With the field that a long polar wave brings, the highest frequency in any direction is 837 cm⁻¹, and that vibration's kinetic energy is 72% O and 28% Ti."]}, "run_times": {"this_calculation": ["Our DFT code, PBE+D3 DFPT Γ-point phonons, permittivity and Born charges with their ground state (6 atoms, 200 k-points, 480-point k-mesh for the field's response in a reduced basis): 76 s on 4 vCPUs (AMD EPYC)."]}}